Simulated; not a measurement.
{"formula": "Cu2MgSnS4", "space_group": "I-42m", "property": "relaxed structure and formation energy", "method": {"name": "r²SCAN", "program": "dft", "known_error": "On compounds other than oxides and halides in our tests, it missed measured formation enthalpies by 0.06 eV per atom and volumes by 1.6% on average. Its competing phases and elements may have used any of our builds. Put on one zero, their energies agreed within 0.13 meV per atom in nine of ten, but about one magnetic run in fifty ended in another state."}, "notes": ["A learned potential took the relaxation's first steps, and DFT finished it. No distortion of lower symmetry was looked for, except any that an order of spins or orbitals brings, so the crystal may be unstable against one.", "The values with spin–orbit coupling rest on a further run, with no atom moved. All the others leave it out.", "The hull is built from a list of measured and predicted phases of these elements, in the same method. Most of those were relaxed by a learned potential and then loosely by DFT, which in a few left the potential's cell as it was.", "In our tests the cohesive energies of 22 transition metals missed by 0.4 eV per atom on average, and a compound carries its elements' errors in proportion.", "The formation energy is relative to fcc Cu, hcp Mg, grey Sn and orthorhombic S₈.", "Our list of phases has no other structure of this formula, so none was compared.", "r²SCAN puts Cu's and Ag's filled d levels too high, so such a compound's gap is typically 0.6 to 1.1 eV too narrow, and can close."], "caution": "Some of these results are doubtful; see the notes after them.", "values": {"formation_energy_eV_per_atom": -0.731, "energy_above_hull_meV_per_atom": 19, "cohesive_energy_eV_per_atom": 3.8, "band_gap_eV": 0.62, "gap_is_direct": true, "least_direct_gap_eV": 0.62, "density_g_per_cm3": 4.01, "volume_Å3_per_atom": 20.61, "magnetic_order": "none", "formation_energy_with_spin_orbit_eV_per_atom": -0.73, "band_gap_with_spin_orbit_eV": 0.59, "least_direct_gap_with_spin_orbit_eV": 0.59, "dimensions_of_bonding": 3, "is_polar": false, "nearest_neighbours_Å": {"Cu–S": 2.31, "Sn–S": 2.43, "Mg–S": 2.45}, "neighbours": {"Cu": "4 S at 2.31 Å [CuS₄ tetrahedron, angles 107 to 115°]", "Mg": "4 S at 2.45 Å [MgS₄ tetrahedron]", "Sn": "4 S at 2.43 Å [SnS₄ tetrahedron]", "S": "2 Cu at 2.31 Å, 1 Sn at 2.43 Å and 1 Mg at 2.45 Å"}, "shortest_distances_of_other_pairs_Å": {"Cu–Mg": 3.86, "Cu–Sn": 3.86, "Cu–Cu": 3.91, "Mg–Sn": 3.91}, "lowest_mixture_of_other_formulas": [{"formula": "Cu3SnS4", "space_group": "I-42m", "share_of_atoms": 0.667, "formation_energy_eV_per_atom": -0.435, "structure_is_from": "Alexandria"}, {"formula": "MgS", "space_group": "Fm-3m", "share_of_atoms": 0.25, "formation_energy_eV_per_atom": -1.677, "structure_is_from": "the Materials Project"}, {"formula": "SnS", "space_group": "Pnma", "share_of_atoms": 0.083, "formation_energy_eV_per_atom": -0.488, "structure_is_from": "the Materials Project"}], "energy_above_that_mixture_meV_per_atom": 19}, "measured": ["Measured: band gap 1.6 eV."], "structure": {"cell": {"a": 5.523, "c": 10.813}, "sites": [["Cu", "4d", 0, 0.5, 0.25], ["Mg", "2a", 0, 0, 0], ["Sn", "2b", 0, 0, 0.5], ["S", "8i", 0.2484, 0.2484, 0.3641]], "relaxed_in": "r²SCAN", "before_relaxation": {"source": "a calculated one, made by putting other elements into a structure from the Materials Project or the Crystallography Open Database and relaxing it with the learned potential PET-OMat", "space_group": "I-42m", "cell": {"a": 5.558, "c": 10.9}, "sites": [["Cu", "4d", 0, 0.5, 0.25], ["Mg", "2a", 0, 0, 0], ["Sn", "2b", 0, 0, 0.5], ["S", "8i", 0.2494, 0.2494, 0.3635]]}}, "notes_on_the_results": {"notes": ["With a gap as narrow as this crystal's, r²SCAN can put the wrong valley lowest, as it does in Ge.", "Through its 4 S, Cu shares corners with 4 Cu (Cu–S–Cu 115°), 4 Mg and 4 Sn. Through its 4 S, Mg shares corners with 8 Cu and 4 Sn. Through its 4 S, Sn shares corners with 8 Cu and 4 Mg.", "The relaxed crystal is itself among the listed phases, one from our own calculations.", "No moments survive from a start with parallel spins.", "The band gap is direct, at Γ."]}, "run_times": {"relaxation_and_ground_state": ["The learned potential PET-MAD, first guess at the structure, which DFT may not use (8 atoms): 9 s on 4 vCPUs (AMD EPYC).", "r²SCAN single point, 4 runs (8 atoms): from 4 s (75 k-points) to 16 s (256 k-points) on 4 vCPUs, summing to 38 s.", "r²SCAN relaxation (8 atoms, 147 k-points, 4 steps): 13 s on 4 vCPUs (Intel Xeon 6975P-C).", "r²SCAN single point with band energies, 2 runs (8 atoms, 147 k-points): 6 s (bands at 3 k-points) and 13 s (bands at 90 k-points) on 4 vCPUs (AMD EPYC 9R45).", "r²SCAN+SOC single point with band energies (8 atoms, 75 k-points, bands at 8 k-points): 14 s on 4 vCPUs (Intel Xeon 6975P-C).", "Together these used 6.2 vCPU-minutes."]}}